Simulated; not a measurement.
{"formula": "Ba2BiZrO6", "space_group": "P-1", "property": "surface energy and work function", "of": {"face": "(0 1 0)", "termination": "half a plane of Bi, with O at 1.02 Å beneath it as cut"}, "method": {"name": "r²SCAN on a slab", "program": "dft", "known_error": "In our r²SCAN tests, work functions were 0.2 eV too low on average and up to 0.7 (37 faces of 16 crystals), and five elements' mean surface energies within 21% of measurement; compounds' are untested."}, "notes": ["The surface stress is rough: in our test on one face of a metal, it went from 0.8 to 1.9 N/m with the mesh and the thickness.", "The cut leaves half of one plane on each side, and a face that ends in a whole plane can have very different values.", "The cut breaks 18.9 Ba–O (2.75 to 3.28 Å) and 9.4 Bi–O (2.23 Å) bonds per nm², for the two new faces together.", "The slab is bare and stoichiometric. A learned potential (PET-OMat) chose its cut and starting positions, from which r²SCAN relaxed it, with its middle held. A reconstruction may have been missed, and no other thickness was tried.", "The values leave out spin–orbit coupling."], "caution": "Some of these results are doubtful; see the notes after them.", "values": {"surface_energy_J_per_m2": 0.63, "work_function_eV": 3.02, "tensile_surface_stress_averaged_over_directions_N_per_m": 1.0, "outer_atoms_move_out_from_slab_middle_A": {"Bi": -0.23}}, "structure": {"cell": {"a": 6.039, "b": 6.042, "c": 6.06, "alpha": 60.22, "beta": 60.16, "gamma": 89.91}, "sites": [["Ba", "2i", 0.2479, 0.7476, 0.5011], ["Bi", "1a", 0, 0, 0], ["Zr", "1e", 0.5, 0.5, 0], ["O", "2i", 0.2211, 0.2959, 0.999], ["O", "2i", 0.2416, 0.2749, 0.4841], ["O", "2i", 0.3097, 0.7935, 0.9705]], "relaxed_in": "r²SCAN", "starting_structure": "a calculated one from the Alexandria database", "slab": {"atoms": 60, "thickness_A": 14.9, "surface_cell": {"a": 6.06, "b": 10.48, "gamma": 90.3}}}, "ground_state": {"method": "r²SCAN", "program": "dft", "energy_above_hull_meV_per_atom": 56, "magnetic_order": "none"}, "notes_on_the_results": {"notes": ["Relaxed in a learned potential, the crystal itself gains a little by distorting, which may have lowered this surface energy by up to 0.06 J/m².", "The remaining notes are on the crystal's structure and ground state.", "By the formula's charges, its Bi has a partly filled s shell, so in the real crystal those ions may split into two valences and open a gap. In our tests BaBiO₃, SrBiO₃ and BiO₂ were metals with one Bi site, but had gaps in lower forms with two."]}, "run_times": {"this_property": ["The learned potential PET-OMat, first guess at the structure, which DFT may not use (10 atoms): 9 s on 4 vCPUs (Intel Xeon).", "The learned potential PET-OMat, screening and relaxations of candidate slabs, 4 runs (at most 112 atoms): from 80 s (1 face) to 6.2 min (12 faces) on 16 vCPUs (AMD EPYC), summing to 11 min.", "r²SCAN relaxation in a fixed cell, 4 runs (cell with vacuum): from 79 s (40 atoms, 30 k-points, 8 steps) to 3.9 min (60 atoms, 24 k-points, 7 steps) on 16 vCPUs (Intel Xeon), summing to 10 min.", "r²SCAN single point, 7 runs: from 54 s (20 atoms, 756 k-points) to 2.6 min (60 atoms, 54 k-points, cell with vacuum) on 16 vCPUs, summing to 10 min.", "r²SCAN single point with band energies, 2 runs (40 atoms, 63 k-points, bands at 20 k-points, cell with vacuum): 99 s to 2.0 min each on 16 vCPUs (Intel Xeon).", "Together these used 9.3 vCPU-hours.", "These runs were for 4 cuts of its faces together."]}}